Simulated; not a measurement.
{"formula": "Pt3B", "space_group": "Imm2", "property": "Bader charges", "method": {"name": "r²SCAN, with Bader's analysis of the density", "program": "our DFT code", "known_error": "In our tests on over 100 crystals, our DFT code's and VASP's mean charges of an element differed by 0.01 e in the median, and by about 0.3 e at most, in perchlorates, where our DFT code's match a calculation with all the electrons."}, "notes": ["Sites are numbered by element in the order of the structure's list, and are given only where an element's atoms differ by 0.05 e or more.", "A Bader charge is not an oxidation state: in a salt it's usually smaller, and in an alloy it also counts how the atoms share the space.", "Our own script averages the atoms' charges, and gives any maximum of the density on a bond between two like atoms of a non-metal or metalloid to those atoms.", "Electrons between the atoms, as in an electride, count as an atom's unless the density has a maximum there.", "The values leave out spin–orbit coupling."], "values": {"mean_charges_e": {"Pt": -0.19, "B": 0.57}, "charges_of_unlike_sites_e": {"Pt1": -0.23, "Pt2": -0.17}, "mean_basin_volumes_Å3": {"Pt": 16.2, "B": 5.4}}, "structure": {"cell": {"a": 2.819, "b": 7.943, "c": 4.822}, "sites": [["Pt", "2a", 0, 0, 0], ["Pt", "4d", 0, 0.1813, 0.4976], ["B", "2b", 0, 0.5, 0.1576]], "relaxed_in": "r²SCAN", "starting_structure": "a calculated one from the Alexandria database"}, "ground_state": {"method": "r²SCAN", "program": "our DFT code", "energy_above_hull_meV_per_atom": 60, "magnetic_order": "none"}, "notes_on_the_results": {"notes": ["The remaining notes are on the crystal's structure and ground state.", "The crystal lies 60 meV per atom above another structure of this formula, one built by analogy with a form of Be₃B, in space group P222_1."]}, "run_times": {"this_property": ["Our DFT code, r²SCAN single point with Bader charges (4 atoms, 4,320 k-points): 42 s on 4 vCPUs (AMD EPYC)."]}}